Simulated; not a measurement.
{"formula": "BiAlAsO6", "space_group": "P-31c", "property": "Seebeck coefficient against doping and temperature", "of": {"carriers": "holes"}, "method": {"name": "Boltzmann equation at a constant relaxation time, on r²SCAN's bands with spin–orbit coupling", "program": "The DFT code and BoltzTraP2 26.3.1", "known_error": "In our tests on six undoped semimetals at 300 K, it had the wrong sign in four, and missed the measured coefficients by 9 to 177 μV/K. In later tests with the DFT code on ScAs and WSi₂, whose bands overlap by over 1 eV, it had the right signs, and missed their small coefficients by up to 7 μV/K. Our only test on a doped crystal whose bands overlap by over 0.1 eV in r²SCAN was Cu₃SbSe₄, which is really a semiconductor, and there it missed measured coefficients by up to 340 μV/K."}, "notes": ["BoltzTraP2 interpolated the bands from 715 k-points that symmetry leaves distinct, and misses further points near the edges by about 8 meV.", "Each mass is that of one parabolic band with as many holes and the same conductivity or Seebeck coefficient. Those are of the holes alone, and count the undoped crystal's own among them.", "The values without an axis are for grains of all orientations side by side.", "While one sign of carrier conducts, the coefficient depends on how the relaxation time changes with energy, and not on its length. The second set of values has scattering in proportion to the density of states, which in doped crystals missed measurements by more, nearly always falling short, and sometimes had the wrong sign. Among undoped semimetals it had the measured sign in CoSi, NbP, NbAs, TaAs and ScAs, but on r²SCAN's bands not in Fe₂VAl.", "Doping only moves the Fermi level in the static crystal's bands, which is crude at 10²¹ per cm³. Phonon drag and polarons are left out, and whether the crystal can be so doped or so heated isn't calculated."], "caution": "Some of these results are doubtful; see the notes after them.", "structure": {"cell": {"a": 4.932, "c": 9.418}, "sites": [["Bi", "2b", 0, 0, 0], ["Al", "2c", "1/3", "2/3", 0.25], ["As", "2d", "2/3", "1/3", 0.25], ["O", "12i", 0.0086, 0.3755, 0.6428]], "relaxed_in": "r²SCAN", "starting_structure": "a calculated one from the Alexandria database"}, "values": {"net_doping_per_cm3": [1e+18, 1e+19, 1e+20, 1e+21], "seebeck_coefficient_microvolt_per_K": {"300 K": [3, 3, 6, 26], "600 K": [6, 7, 8, 20], "900 K": [12, 12, 13, 16]}, "seebeck_coefficient_with_scattering_by_density_of_states_microvolt_per_K": {"300 K": [4, 4, 7, 27], "600 K": [12, 12, 14, 31], "900 K": [27, 27, 28, 37]}, "seebeck_coefficient_by_axis_microvolt_per_K": {"a": {"300 K": [-1, 0, 3, 26], "600 K": [4, 4, 6, 20], "900 K": [11, 11, 12, 16]}, "c": {"300 K": [6, 6, 9, 26], "600 K": [9, 9, 10, 20], "900 K": [14, 14, 14, 16]}}, "conductivity_over_relaxation_time_1e18_per_ohm_m_s": {"300 K": [110, 110, 110, 130], "600 K": [130, 130, 130, 140], "900 K": [140, 140, 140, 150]}, "conductivity_over_relaxation_time_by_axis_1e18_per_ohm_m_s": {"a": {"300 K": [87, 87, 87, 98], "600 K": [100, 100, 100, 110], "900 K": [110, 110, 110, 110]}, "c": {"300 K": [170, 170, 170, 190], "600 K": [190, 190, 190, 210], "900 K": [200, 200, 200, 210]}}, "undoped_seebeck_coefficient_microvolt_per_K": {"300 K": 3, "600 K": 6, "900 K": 12}, "undoped_seebeck_coefficient_with_scattering_by_density_of_states_microvolt_per_K": {"300 K": 4, "600 K": 12, "900 K": 27}, "undoped_seebeck_coefficient_by_axis_microvolt_per_K": {"a": {"300 K": -1, "600 K": 4, "900 K": 11}, "c": {"300 K": 6, "600 K": 9, "900 K": 14}}, "undoped_conductivity_over_relaxation_time_1e18_per_ohm_m_s": {"300 K": 110, "600 K": 130, "900 K": 140}, "undoped_conductivity_over_relaxation_time_by_axis_1e18_per_ohm_m_s": {"a": {"300 K": 87, "600 K": 100, "900 K": 110}, "c": {"300 K": 170, "600 K": 190, "900 K": 200}}, "undoped_carriers_of_each_sign_per_cm3": {"300 K": 5.1e+20, "600 K": 8e+20, "900 K": 1.1e+21}, "fermi_level_below_the_valence_band_top_eV": {"300 K": [0.05, 0.05, 0.05, 0.1], "600 K": [0.05, 0.05, 0.05, 0.1], "900 K": [0.05, 0.05, 0.06, 0.1]}, "conductivity_mass_in_electron_masses": {"300 K": [0.29, 0.29, 0.29, 0.33], "600 K": [0.37, 0.37, 0.37, 0.41], "900 K": [0.45, 0.45, 0.46, 0.49]}, "seebeck_mass_in_electron_masses": {"300 K": [3.1, 3.1, 3.0, 2.7], "600 K": [2.4, 2.4, 2.4, 2.1], "900 K": [1.9, 1.9, 1.9, 1.7]}, "highest_power_factor_over_relaxation_time_1e10_W_per_m_K2_s": {"300 K": 9.1, "600 K": 5.7, "900 K": 3.8}, "doping_at_that_power_factor_per_cm3": {"300 K": 1e+21, "600 K": 1e+21, "900 K": 1e+21}, "seebeck_coefficient_at_that_power_factor_microvolt_per_K": {"300 K": 26, "600 K": 20, "900 K": 16}, "overlap_of_these_bands_eV": 0.3}, "ground_state": {"method": "r²SCAN", "program": "dft", "energy_above_hull_meV_per_atom": 74, "magnetic_order": "none"}, "notes_on_the_results": {"notes": ["The undoped crystal's own electrons and holes change the coefficient by 10 μV/K or more up to 10²¹ per cm³ at 300 K, up to 10²¹ at 600 K and up to 10²¹ at 900 K, and the second set's often at heavier doping and lower temperature too. Those values hang on the overlap, and on giving electrons and holes the same relaxation time. r²SCAN can close a real gap. HSE06 gives these bands no gap.", "The bands have an overlap of 0.30 eV, against an overlap of 0.31 eV without spin–orbit coupling. A narrow gap or an overlap can change much with the method, and these results with it.", "Within 0.3 eV of their top, the valence bands have maxima at a point near k = (0.45, −0.08, 0.17) (12 valleys) and at a point near k = (0.29, 0, 0.5) (6 valleys, 0.01 eV lower). Here k is in the reciprocal axes of the conventional cell. Valleys with a barrier of under 15 meV between them count as one.", "If the real crystal has a gap, even HSE06 may leave it too narrow or closed, since the structure was relaxed without one, which can move the bonds that set it.", "The undoped values hang on the overlap, and the coefficient above all on the assumption that electrons and holes have the same relaxation time.", "The highest power factor is sought among the dopings of 10¹⁷ to 10²¹ per cm³ that give the coefficient the carriers' own sign, and leave the Fermi level within 0.5 eV of the overlap. At 300, 600 and 900 K it is still rising at one of those limits. At 300, 600 and 900 K its coefficient is under 100 μV/K in size, so the carriers' own conduction of heat would leave a poor thermoelectric.", "The remaining notes are on the crystal's structure and ground state.", "By the formula's charges, its Bi has a partly filled s shell, so in the real crystal those ions may split into two valences and open a gap. In our tests BaBiO₃, SrBiO₃ and BiO₂ were metals with one Bi site, but had gaps in lower forms with two."]}, "run_times": {"this_property": ["r²SCAN+SOC single point with band energies, 4 runs (18 atoms, 324 k-points): from 30 s (bands at 35 k-points) to 2.7 min (bands at 256 k-points) on 16 vCPUs (Intel Xeon), summing to 6.2 min.", "BoltzTraP2, band interpolation and Boltzmann transport (18 atoms, 6 bands, 715 irreducible k-points): 16 s on 4 vCPUs (AMD EPYC).", "BoltzTraP2, band interpolation and search for valleys (18 atoms, 6 bands, 715 irreducible k-points): 14 s on 4 vCPUs (AMD EPYC).", "Together these used 1.7 vCPU-hours."]}}